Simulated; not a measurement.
{"formula": "RbIn(SeO3)2", "space_group": "Pnma", "property": "electric field gradients and quadrupole couplings", "method": {"name": "r²SCAN", "program": "dft", "known_error": "In our tests on 74 crystals, 83 quadrupole couplings of various elements lay typically 10% from the measured ones, and within 25% four times in five, though small ones can be far off."}, "notes": ["The gradients are for atoms at rest. Vzz is the tensor's principal value of largest size. A coupling is the size of eQVzz/h, for the isotope's tabulated quadrupole moment Q (Stone, IAEA, INDC(NDS)-0833, 2021). A site's number counts its element's sites in the structure's order.", "Spin–orbit coupling is left out, which can move the gradients at and beside In. In our tests it moved some heavy elements' by next to nothing, and Bi's in Bi₂Se₃ by over half.", "The remaining notes are on the crystal's structure and ground state.", "The gap in r²SCAN is typically 20 to 30% too narrow, by our tests."], "caution": "Some of these results are doubtful; see the notes after them.", "values": {"sites": {"Rb": {"Vzz_1e21_V_per_m2": 3.36, "asymmetry": 0.09, "isotope": "87Rb", "quadrupole_coupling_size_MHz": 10.9, "highest_NQR_line_MHz": 5.44}, "In": {"Vzz_1e21_V_per_m2": 1.86, "asymmetry": 0.89, "Vzz_axis": "at 53° to its shortest bond (to O)", "isotope": "115In", "quadrupole_coupling_size_MHz": 34.8, "highest_NQR_line_MHz": 5.41}, "Se1": {"Vzz_1e21_V_per_m2": -33.6, "asymmetry": 0.03}, "Se2": {"Vzz_1e21_V_per_m2": -33.5, "asymmetry": 0.04}, "O1": {"Vzz_1e21_V_per_m2": 14.0, "asymmetry": 0.34, "isotope": "17O", "quadrupole_coupling_size_MHz": 8.65, "highest_NQR_line_MHz": 2.54}, "O2": {"Vzz_1e21_V_per_m2": 14.0, "asymmetry": 0.23, "isotope": "17O", "quadrupole_coupling_size_MHz": 8.66, "highest_NQR_line_MHz": 2.57}, "O3": {"Vzz_1e21_V_per_m2": 13.6, "asymmetry": 0.31, "isotope": "17O", "quadrupole_coupling_size_MHz": 8.4, "highest_NQR_line_MHz": 2.47}, "O4": {"Vzz_1e21_V_per_m2": 14.1, "asymmetry": 0.27, "isotope": "17O", "quadrupole_coupling_size_MHz": 8.75, "highest_NQR_line_MHz": 2.59}}}, "structure": {"cell": {"a": 15.894, "b": 5.589, "c": 7.713}, "sites": [["Rb", "4c", 0.1102, 0.25, 0.079], ["In", "4c", 0.3713, 0.25, 0.1851], ["Se", "4c", 0.022, 0.25, 0.6191], ["Se", "4c", 0.2286, 0.25, 0.4985], ["O", "4c", 0.3334, 0.25, 0.4529], ["O", "4c", 0.4165, 0.25, 0.9181], ["O", "8d", 0.033, 0.0143, 0.7574], ["O", "8d", 0.2243, 0.0148, 0.6385]], "relaxed_in": "r²SCAN", "starting_structure": "a measured one from the Crystallography Open Database"}, "ground_state": {"method": "r²SCAN", "program": "dft", "energy_above_hull_meV_per_atom": 0, "magnetic_order": "none"}, "notes_on_the_results": {"notes": ["By Löwdin's projections, In's p orbital along the axis of Vzz holds 0.38 electrons, and the two across it 0.41 each on average. These counts move charge from anions to cations, so they compare only between sites with like neighbours, and to about 0.03 electron. In our tests an imbalance of under 0.2 electron followed the gradient poorly.", "Where the asymmetry is near 1, Vzz's sign and axis say little."]}, "run_times": {"this_property": ["r²SCAN single point with electric field gradients (40 atoms, 60 k-points): 23 s on 16 vCPUs (Intel Xeon).", "r²SCAN single point (40 atoms, 60 k-points): 39 s on 16 vCPUs (Intel Xeon).", "Together these used 17 vCPU-minutes."]}}